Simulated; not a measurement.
{"formula": "SrCu(TeO3)2", "space_group": "C2/c", "property": "orbital make-up of the electronic states", "method": {"name": "r²SCAN+U (U = 3 eV on Cu), with Löwdin's projections of the states", "program": "our DFT code", "known_error": "In our tests on eleven compounds of Cr to Ni, VASP's U, which acts on other orbitals than our DFT code's, gave the d states 1 to 9 points more of the valence edge, in one made the lowest empty state another band's, and moved the d states' centre up by up to 0.4 eV and the anion's p down by up to 0.6 in the five where those were compared, while another choice of orbitals often changes a share by 10 to 60% of itself."}, "notes": ["Our DFT code projects the states on free atoms' orbitals, made orthogonal by Löwdin's method, and our own script averages over energy, so counts and shares are approximate.", "A shell's centre is the mean energy of the middle 80% of its filled states, over all its element's atoms, and its marks are the means around their 10% and 90% points. Its count includes its share of the bonds, so a formally empty shell has one too.", "What a shell has below the lowest energy that is counted, as in the 2s bands of N, O and F, is left out, so its count can be short.", "Energies are from the valence-band top, and states are counted down to −12 eV, or −17 for Te 5s. A shell may have gaps between its marks, so its centre is a mean and needn't be a level. Weight in a distant band can pull a mark far out, and the centre too.", "The U lowers the filled states of the shell that it acts on and raises the empty ones, so these figures depend on its size.", "The shares of the highest filled and the lowest empty state are means over any states that are degenerate with them. Those within 0.3 eV can differ, since a flatter band nearby can outweigh that state.", "The rest of the states lies in shells that aren't named, such as most elements' outer s, or in no orbital, as between the atoms. Most metals' empty p shells aren't projected on, so their neighbours' counts and shares take in part of that weight.", "The empty d shell of Sr is projected on for the shares, and not for the counts.", "The d shell of Sr is wide enough to take in part of the neighbours' states, so its weight in the filled states can be too high.", "These states are calculated without spin–orbit coupling, which would split Te 5p.", "The remaining notes are on the crystal's structure and ground state.", "In our tests on ten oxides and oxychlorides of divalent Cu, the gap in r²SCAN with a U missed measured ones by 0.4 eV on average, and was from 1.0 too narrow to 0.4 too wide.", "r²SCAN+U can choose the wrong magnetic order, or give one to a crystal that really has none."], "caution": "The crystal's structure or ground state is in some doubt; see the notes after the results.", "structure": {"cell": {"a": 8.222, "b": 5.342, "c": 15.091, "beta": 89.93}, "sites": [["Sr", "4e", 0, 0.0616, 0.25], ["Cu", "4a", 0, 0, 0], ["Te", "8f", 0.1545, 0.5027, 0.0895], ["O", "8f", 0.0465, 0.1899, 0.6061], ["O", "8f", 0.0314, 0.2924, 0.4228], ["O", "8f", 0.1992, 0.4287, 0.2056]], "relaxed_in": "r²SCAN+U (U = 3 eV on Cu)", "starting_structure": "a calculated one from the Open Quantum Materials Database"}, "values": {"filled_shells": {"Cu 3d": {"electrons_per_atom": 9.2, "centre_eV": -3.58, "lower_mark_eV": -5.5, "upper_mark_eV": -1.7}, "Te 5s": {"electrons_per_atom": 1.3, "centre_eV": -8.08, "lower_mark_eV": -9.7, "upper_mark_eV": -0.9}, "Te 5p": {"electrons_per_atom": 2.0, "centre_eV": -4.03, "lower_mark_eV": -6.0, "upper_mark_eV": -1.1}, "O 2p": {"electrons_per_atom": 5.1, "centre_eV": -2.41, "lower_mark_eV": -5.5, "upper_mark_eV": -0.6}}, "shares_within_0.3_eV_of_the_valence_band_top_percent": {"O 2p": 74, "Cu 3d": 12, "Te 5p": 5, "Te 5s": 5, "Sr 4d": 1, "the rest": 3}, "shares_within_0.3_eV_of_the_conduction_band_bottom_percent": {"Cu 3d": 61, "O 2p": 31, "Te 5p": 2, "Sr 4d": 1, "the rest": 5}, "shares_of_the_highest_filled_state_percent": {"O 2p": 73, "Cu 3d": 9, "Te 5s": 8, "Te 5p": 7, "the rest": 3}, "shares_of_the_lowest_empty_state_percent": {"Cu 3d": 61, "O 2p": 30, "Te 5p": 2, "Sr 4d": 1, "the rest": 6}}, "ground_state": {"method": "r²SCAN+U", "program": "our DFT code", "energy_above_hull_meV_per_atom": 50, "magnetic_order": "antiferromagnetic"}, "notes_on_the_results": {"notes": ["The remaining notes are on the crystal's structure and ground state.", "The crystal lies 50 meV per atom above another structure of this formula, in space group P4_132.", "The electrons with a U may settle in several states, and this is the lowest that a search found in this cell."]}, "run_times": {"this_property": ["Our DFT code, r²SCAN+U single point with density of states, 2 runs (40 atoms, 45 k-points, 336-point k-mesh for the density of states, spin-polarised): 4.2 to 5.4 min each on 16 vCPUs (AMD EPYC).", "Of these, the runs added for the analysis of the shells (methods run: r²SCAN+U) used 67 vCPU-minutes.", "Of these, the runs added for the analysis of the band edges (methods run: r²SCAN+U) used 86 vCPU-minutes.", "A calculation may also rest on runs that weren't added for it."]}}